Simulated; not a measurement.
{"formula": "BeCN2", "space_group": "I-4m2", "property": "doping limits", "method": {"name": "r²SCAN supercells of the charged native defects, at one k-point, corrected for their size, and set against HSE06's band edges", "program": "VASP 6.6.1, with our DFT code for the band edges and the permittivity, and pydefect 0.10.1 for the correction", "known_error": "Where two crystals' limits differed by 0.75 eV or more, the one with the lower value had reached the higher measured carrier density in 26 of 26 p-type pairs, mostly against three oxides, and 36 of 47 n-type ones, and in wide gaps the limits can be too hopeful by 0.7 eV or more."}, "notes": ["The limits are from vacancies of Be, C and N; the vacancy of a whole CN₂ ion; interstitial Be, C and N; the antisites N on Be, N on C, Be on N, C on Be, Be on C and C on N. Net charges are in brackets, with any spin. With its electrons paired, each is taken at its usual charges, or, if it has none, at growing charges of both signs, up to one that is too great for it, and beyond 4 only as far as its ions' full charges lead. Unpaired electrons are tried where one of those states has a level for them. A listed state needn't be the defect's stable one anywhere in the gap, and at a high charge may include carriers that the host traps beside it. No molecular ion was calculated as an interstitial. The supercell has 80 atoms, and its images lie 9.5 Å apart. There, at one mean-value k-point, away from Γ, VASP relaxed 81 defect structures with PBEsol, and then, with r²SCAN, each defect's best at each charge that it held. A relaxation stops, often at its first step in the second functional, once it is predicted to gain under 4 meV more in the first or 8 meV in the second, and that gain is counted. One that runs out of steps may have up to 50 meV left. The size correction (after Kumagai and Oba) uses a static permittivity of 4.4 to 10.4 by axis.", "A limit is the Fermi level at which the first of these native defects costs nothing, and says nothing of whether a dopant dissolves or is shallow.", "The remaining notes are on the crystal's structure and ground state.", "The gap in r²SCAN is typically 20 to 30% too narrow, by our tests."], "caution": "The crystal's structure or ground state is in some doubt; see the notes after the results.", "structure": {"cell": {"a": 2.97, "c": 8.571}, "sites": [["Be", "2a", 0, 0, 0], ["C", "2c", 0, 0.5, 0.25], ["N", "4f", 0, 0.5, 0.1076]], "relaxed_in": "r²SCAN", "starting_structure": "a calculated one from the Alexandria database"}, "values": {"host_band_gap_eV": 5.01, "p_type_limit_above_valence_band_eV": 0.63, "n_type_limit_below_conduction_band_eV": 1.51, "growth_for_these_limits": "the one that needs the least gas"}, "ground_state": {"method": "r²SCAN", "program": "our DFT code", "energy_above_hull_meV_per_atom": 57, "magnetic_order": "none"}, "notes_on_the_results": {"notes": ["Aligned by the mean electrostatic potential, HSE06's valence-band top lies 0.53 eV below r²SCAN's, and its conduction-band bottom 0.35 eV above r²SCAN's, whose gap is 4.12 eV with the supercell's settings. The chemical potentials are bounded by the crystal's competing phases, calculated in our DFT code with r²SCAN at 0 K, and by N₂ at 1000 K and 1 bar, with free energies from CODATA and the NIST-JANAF tables. Any lower form of its own formula is ignored.", "p-type limit: 0.63 eV, counted from the valence-band top into the gap. With the Fermi level there, interstitial Be (2+) costs nothing. This is with chemical potentials, counted from the elements at 0 K, of −1.97 eV for Be, 0.00 eV for C and −0.09 eV for N, in equilibrium with elemental C and solid Be₃N₂ from the Materials Project. By these energies the crystal can't form from N₂ at 1000 K and 1 bar (−1.03 eV for N), so the growth that needs the least of that gas is taken, whether or not it is the best. For p-type doping it is usually the worst.", "In that growth, with the Fermi level at the valence-band top, the formation energies, in the order in which the donors would pin it, are −1.27 eV for interstitial Be (2+), −0.92 eV for the CN₂ vacancy (2+), 0.25 eV for Be on N (3+), 0.58 eV for the N vacancy (+), 0.68 eV for N on C (+), 1.77 eV for C on Be (2+), 1.93 eV for Be on N (2+, spin 1/2), 4.88 eV for interstitial C (4+), 1.23 eV for interstitial Be (+, spin 1/2), 5.05 eV for interstitial N (3+), 4.16 eV for interstitial N (2+, spin 1/2), 7.80 eV for N on Be (3+), 5.86 eV for N on Be (2+, spin 1/2), 3.25 eV for C on Be (+, spin 1/2), 3.38 eV for Be on N (+), 4.14 eV for interstitial N (+) and 6.03 eV for N on Be (+). Where a defect costs more at a greater charge, by these energies it never takes that charge with the Fermi level in the gap. Interstitial Be (2+) has 4 N at 1.67 Å.", "n-type limit: 1.51 eV, counted from the conduction-band bottom into the gap. With the Fermi level there, the Be vacancy (2−) costs nothing. This is in the same growth.", "In that growth, with the Fermi level at the conduction-band bottom, the formation energies, in the order in which the acceptors would pin it, are −3.02 eV for the Be vacancy (2−), −1.25 eV for interstitial N (3−), −1.71 eV for N on Be (5−), −1.10 eV for N on Be (4−, spin 1/2), −0.46 eV for Be on C (2−), −1.36 eV for N on Be (6−, spin 1/2), −0.27 eV for interstitial N (2−, spin 1/2), −0.23 eV for N on Be (3−), 0.12 eV for the Be vacancy (−, spin 1/2), 1.26 eV for the N vacancy (3−), 0.90 eV for N on Be (2−, spin 1/2), 0.51 eV for C on N (−), 1.43 eV for the N vacancy (2−, spin 1/2), 2.58 eV for the C vacancy (3−, spin 1/2), 3.75 eV for the C vacancy (4−), 2.11 eV for Be on N (2−, spin 1/2), 1.49 eV for Be on C (−, spin 1/2), 6.51 eV for Be on N (4−, spin 1/2), 5.61 eV for Be on N (3−), 2.08 eV for interstitial N (−), 2.94 eV for the N vacancy (−, spin 1), 3.90 eV for N on Be (−) and 5.25 eV for Be on N (−). Where a defect costs more at a greater charge, by these energies it never takes that charge with the Fermi level in the gap. Around the Be vacancy (2−), its 4 nearest N (at first 1.75 Å away) move about 0.45 Å outwards.", "HSE06 often falls short in a gap this wide. DD-RSH-CAM, a hybrid whose exact exchange follows the crystal's screening in r²SCAN, puts the band edges 6.5 eV apart, by our DFT code and without spin–orbit coupling. With its edges in place of HSE06's, the same defects would give a p-type limit of 1.38 eV and an n-type limit of 2.22 eV. In our tests on four oxides and nitrides, published n-type limits lay within about 0.2 eV of DD-RSH-CAM's, and three p-type ones between the two hybrids'.", "The N vacancy (3+), the N vacancy (2+), interstitial C (3+), Be on N (5+) and Be on N (4+) are left out, since each doesn't hold that charge here, and takes electrons from the valence band or from distant atoms. Whether a defect holds a charge was tested only in PBEsol or r²SCAN, so a state that is left out might be held with the Fermi level between r²SCAN's band edge and HSE06's. A hole or an electron in a wide orbital that is made of a band's own states is taken to move with that band's edge from r²SCAN to HSE06. The formation energies above include that change, which is 1.06 eV for N on Be (3+).", "The remaining notes are on the crystal's structure and ground state.", "The crystal lies 57 meV per atom above another structure of this formula, one from our own calculations in space group Cmc2_1."]}, "run_times": {"this_property": ["Our DFT code, r²SCAN single point (4 atoms, 243 k-points): 4 s on 4 vCPUs (AMD EPYC).", "Our DFT code, HSE06 single point with band energies (4 atoms, 147 k-points, bands at 4 k-points): 41 s on 16 vCPUs (AMD EPYC).", "Our DFT code, r²SCAN single point with band energies (4 atoms, 512 k-points, bands at 4 k-points): 4 s on 4 vCPUs (AMD EPYC).", "Our DFT code, r²SCAN DFPT Γ-point phonons, permittivity and Born charges with their ground state (4 atoms, 243 k-points, further k-points of its own for the field's response): 11 s on 4 vCPUs (AMD EPYC).", "pydefect, finite-size charge corrections, 124 runs: 2 to 9 s each on 4 vCPUs, summing to 10 min.", "Our DFT code, r²SCAN DFPT permittivity and Born charges with their ground state (4 atoms, 243 k-points, further k-points of its own for the field's response): 7 s on 4 vCPUs (AMD EPYC).", "Our DFT code, RPA@r²SCAN dielectric matrix at one q-point with its ground state (4 atoms, 9 k-points, 339 empty bands, 150 eV screening cutoff): 4 s on 4 vCPUs (Intel Xeon).", "Our DFT code, DD-RSH-CAM single point (4 atoms, 147 k-points): 45 s on 16 vCPUs (Intel Xeon).", "Our DFT code, DD-RSH-CAM's screened stand-in single point with band energies (4 atoms, 147 k-points, bands at 4 k-points): 46 s on 16 vCPUs (Intel Xeon).", "Its runs, timed or not, include those on the perfect crystal, and any on an element, but not those behind its hull of competing phases."]}}